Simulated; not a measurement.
{"material": "amorphous SiO₂/largely crystalline HfO₂ with an oxide layer of 75% Po and 25% Ga", "family": "dipole layers between amorphous silica and largely crystalline hafnia", "design": {"dopant": "Po", "codopant": "Ga", "share": 25}, "added_cations_1e14_per_cm2": {"Ga": 1.81, "Po": 5.44}, "method": "Learned potentials made this structure. NEP89 quenched the two films, and PET-MAD relaxed them, and then, with every mass set to 25 u, melted the middle of the stack at 5000 K, held it at 3200 K for 4.5 ps, cooled it to 1400 K in 9 ps and then to 100 K, and relaxed it. r²SCAN at 500 eV (PAW, Γ point, dipole correction) then relaxed it for up to 12 steps, towards 0.12 eV/Å. Atoms tagged 0 stayed where the potentials put them, and those tagged 2 moved as one body. The undoped stacks' and crystalline oxides' values were calculated beforehand in the DFT code, with the same PAW files. A threshold shift is the vacuum step of a blank, which is the same stack with a layer of HfO₂, less this stack's.", "check_against_measurements": "This method missed its check: for six elements, differences between mean shifts were 0.32 V off, where 0.25 was allowed and predicting no change gives 0.44. That supports a large change's direction, and not its size. The other quantities are unchecked. No measured shift was compared for Ga. No measured shift was compared for Po.", "limits": "There is no silicon channel, gate metal or fixed charge, and the layer was put at the interface by hand. The potentials have no explicit long-range electrostatics. PET-MAD's energies favour large dipoles more than r²SCAN's do, so it probably exaggerates differences between layers. The slab's free faces can set its gap. The melt's height is fixed by an assumed volume for each oxide, which the added thickness mostly repeats.", "note": "This is one small glass. Its step scatters from glass to glass by 0.6 to 1.2 V, depending on the layer, so only the mean of many is a prediction. A state's shares are as the DFT code divides it among the atoms, and another division would give other shares.", "zero_of_the_shifts": "The blank only adds HfO₂ to HfO₂, which should shift nothing, yet its vacuum step lies 0.26 ± 0.05 V from that of the stack with no layer, for an unknown cause. So the zero of these shifts is unsure by about that much, and those from the blank were mostly more negative than the measured ones.", "threshold_shift_of_all_cells_V": {"mean": -0.705, "standard_error": 0.066, "cells": 123, "mean_from_the_stack_with_no_layer": -0.446}, "r2SCAN": {"vacuum_step_hafnia_less_silica_eV": -0.669, "slab_gap_eV": 3.591, "highest_filled_state_shares": {"O": 0.91, "Si": 0.0, "Hf": 0.02, "Po": 0.06, "Ga": 0.0}, "lowest_empty_state_shares": {"O": 0.45, "Si": 0.0, "Hf": 0.06, "Po": 0.49, "Ga": 0.0}, "threshold_shift_V": -0.215, "largest_force_left_eV_per_angstrom": 0.078, "dopants": {"Ga": {"effective_coordination_number": 4.39, "oxygen_bond_angstrom": 1.911, "share_of_its_oxygens_on_Si": 0.0, "share_of_its_oxygens_on_Hf": 1.0}, "Po": {"effective_coordination_number": 4.02, "oxygen_bond_angstrom": 2.117, "share_of_its_oxygens_on_Si": 0.19, "share_of_its_oxygens_on_Hf": 0.67}}, "Si_O_Si_bridges": 46, "oxygens_on_one_Si": 4, "O_O_bonds": 0}, "structure_from_the_learned_potentials": {"cell_angstrom": [10.5, 10.5, 29.0], "elements": "O Si O O O O Si O O O Si O O Si O O Si Si Si O O Si O O O Si Si O Si O O O Si O O Si Si O O Si O Si O Si O O O O Si Si O O Si O O Si O O Si O O O O O O O Si O O O Si O O O Hf O O O O O Hf O O Hf O O Hf O O O Hf O O O Hf O O O Hf O Hf O O O O O O O O O O O Hf O O Hf Hf Hf O O Hf O O Hf Hf Hf Hf Hf Hf Hf O O O Hf Hf Hf O O O O O O Hf O Po O O Ga Po O O O O O Po Ga O Po Po O O Po O O O O O", "tags": "01001000101100110111010010110011010010011000100000010010000101110110111111221222111211221221211221211122211212222211212222212122211111112111121211111111111111111111111", "positions_angstrom": [[7.891, 5.193, 6.173], [9.349, 1.748, 10.222], [6.822, 0.282, 7.903], [1.609, 0.13, 7.854], [1.857, 1.573, 10.133], [0.536, 1.276, 5.732], [8.693, 3.921, 6.837], [8.406, 7.182, 7.874], [4.862, 6.228, 18.171], [0.491, 7.145, 7.767], [8.945, 4.577, 9.958], [7.822, 1.754, 9.709], [2.058, 3.404, 5.223], [9.74, 7.282, 8.813], [9.67, 6.042, 9.938], [7.004, 8.761, 9.668], [4.563, 2.6, 8.112], [3.131, 0.276, 12.832], [3.315, 5.131, 11.404], [7.424, 4.523, 10.524], [5.439, 8.671, 7.606], [9.64, 9.319, 11.29], [3.94, 5.146, 5.084], [1.858, 6.798, 5.494], [3.011, 5.523, 9.844], [4.308, 0.776, 5.783], [6.158, 5.511, 10.649], [0.181, 8.962, 12.461], [6.03, 9.64, 8.757], [7.02, 7.79, 5.7], [3.86, 1.488, 11.994], [4.955, 4.876, 11.526], [7.302, 1.797, 8.169], [9.852, 8.603, 9.812], [4.41, 7.724, 5.339], [0.564, 7.515, 6.17], [6.865, 8.321, 11.217], [9.622, 7.086, 5.542], [4.414, 2.258, 5.034], [3.085, 2.359, 10.856], [9.599, 0.497, 11.223], [1.221, 1.483, 8.656], [6.127, 2.892, 8.21], [3.434, 6.524, 5.82], [8.357, 2.78, 14.688], [3.928, 3.719, 7.157], [5.436, 10.142, 5.426], [4.317, 1.161, 7.375], [8.194, 6.815, 6.294], [3.628, 3.622, 5.568], [8.135, 2.38, 6.885], [2.915, 9.676, 11.565], [0.884, 2.815, 6.152], [3.536, 6.479, 7.43], [10.132, 1.425, 8.855], [1.424, 10.497, 6.232], [8.848, 4.271, 8.398], [2.868, 0.084, 5.495], [5.616, 8.594, 5.99], [9.673, 3.292, 10.708], [0.703, 9.109, 5.913], [7.999, 3.877, 19.581], [3.766, 7.941, 9.729], [4.852, 10.258, 9.689], [10.112, 3.799, 6.064], [4.056, 2.698, 9.621], [3.957, 6.506, 8.982], [1.507, 2.741, 7.669], [6.85, 6.743, 11.436], [1.711, 0.868, 13.336], [4.158, 9.166, 10.69], [5.51, 6.014, 9.233], [3.131, 0.89, 20.403], [1.319, 0.009, 18.399], [10.157, 0.642, 22.436], [8.409, 10.026, 22.149], [5.14, 3.835, 19.496], [6.657, 9.704, 23.961], [8.408, 7.302, 21.957], [8.405, 2.052, 21.95], [3.161, 6.404, 16.567], [2.842, 6.218, 12.448], [4.481, 9.453, 18.933], [4.906, 8.556, 23.538], [10.176, 5.99, 19.9], [5.98, 9.409, 16.617], [1.406, 8.558, 23.542], [1.406, 4.779, 22.152], [1.738, 5.731, 18.02], [4.906, 10.027, 22.147], [8.406, 3.303, 23.536], [2.768, 8.078, 17.533], [8.407, 4.777, 22.15], [9.782, 4.618, 16.953], [6.691, 4.925, 18.512], [3.158, 2.011, 23.905], [3.161, 7.262, 23.914], [4.195, 7.444, 15.041], [6.656, 5.891, 22.441], [3.199, 2.452, 18.528], [8.519, 2.025, 19.781], [10.419, 7.99, 17.772], [4.904, 4.778, 22.15], [6.653, 7.263, 23.909], [6.656, 2.011, 23.904], [6.623, 6.226, 20.258], [8.236, 1.154, 17.912], [4.903, 7.303, 21.954], [7.085, 3.726, 17.011], [4.904, 2.052, 21.95], [10.153, 2.01, 23.908], [1.406, 10.028, 22.149], [3.156, 0.642, 22.435], [1.403, 7.305, 21.959], [3.34, 6.134, 20.313], [4.278, 2.286, 16.639], [8.408, 8.555, 23.54], [4.909, 7.491, 19.789], [3.155, 9.704, 23.962], [1.403, 2.055, 21.952], [4.905, 3.303, 23.536], [10.158, 9.702, 23.965], [10.154, 7.26, 23.918], [1.394, 1.769, 19.678], [10.156, 5.893, 22.444], [3.26, 4.552, 18.9], [1.405, 3.305, 23.538], [6.658, 0.64, 22.434], [3.155, 5.893, 22.442], [8.324, 7.69, 19.787], [1.554, 3.82, 19.737], [3.993, 9.974, 13.905], [5.525, 1.434, 17.954], [9.918, 10.144, 17.513], [6.495, 10.121, 18.402], [4.798, 1.886, 19.813], [6.656, 4.451, 23.963], [6.56, 8.697, 19.97], [1.218, 9.213, 15.136], [10.187, 2.678, 18.548], [7.953, 6.609, 17.991], [10.156, 4.45, 23.966], [8.874, 2.84, 16.656], [3.154, 4.451, 23.965], [9.074, 7.042, 16.235], [8.346, 9.314, 18.516], [10.144, 0.937, 20.364], [0.159, 4.587, 18.606], [1.088, 7.568, 19.466], [7.19, 0.179, 14.207], [7.255, 7.202, 15.231], [3.656, 4.333, 16.831], [9.141, 9.126, 15.902], [3.298, 0.662, 16.47], [2.474, 7.821, 13.81], [3.019, 9.873, 17.708], [10.055, 8.58, 20.338], [0.017, 10.464, 14.196], [6.797, 2.034, 13.67], [6.672, 0.976, 20.214], [1.772, 6.455, 15.133], [6.007, 8.816, 14.732], [2.586, 3.698, 11.592], [5.395, 8.811, 11.732], [8.158, 8.95, 11.917], [5.3, 2.381, 14.927], [10.176, 1.128, 16.118]]}, "structure_after_r2SCAN": {"cell_angstrom": [10.5, 10.5, 29.0], "elements": "O Si O O O O Si O O O Si O O Si O O Si Si Si O O Si O O O Si Si O Si O O O Si O O Si Si O O Si O Si O Si O O O O Si Si O O Si O O Si O O Si O O O O O O O Si O O O Si O O O Hf O O O O O Hf O O Hf O O Hf O O O Hf O O O Hf O O O Hf O Hf O O O O O O O O O O O Hf O O Hf Hf Hf O O Hf O O Hf Hf Hf Hf Hf Hf Hf O O O Hf Hf Hf O O O O O O Hf O Po O O Ga Po O O O O O Po Ga O Po Po O O Po O O O O O", "tags": "01001000101100110111010010110011010010011000100000010010000101110110111111221222111211221221211221211122211212222211212222212122211111112111121211111111111111111111111", "positions_angstrom": [[7.891, 5.193, 6.173], [9.346, 1.745, 10.223], [6.822, 0.282, 7.903], [1.609, 0.13, 7.854], [1.845, 1.593, 10.132], [0.536, 1.276, 5.732], [8.693, 3.921, 6.837], [8.406, 7.182, 7.874], [4.496, 6.257, 18.066], [0.491, 7.145, 7.767], [8.943, 4.579, 9.958], [7.817, 1.759, 9.71], [2.058, 3.404, 5.223], [9.74, 7.282, 8.813], [9.676, 6.042, 9.935], [6.981, 8.754, 9.679], [4.563, 2.6, 8.112], [2.945, 0.262, 12.768], [3.3, 5.149, 11.41], [7.422, 4.546, 10.526], [5.439, 8.671, 7.606], [9.596, 9.311, 11.284], [3.94, 5.146, 5.084], [1.858, 6.798, 5.494], [3.007, 5.507, 9.837], [4.308, 0.776, 5.783], [6.147, 5.521, 10.663], [0.106, 8.906, 12.454], [6.03, 9.64, 8.757], [7.02, 7.79, 5.7], [3.79, 1.466, 12.01], [4.943, 4.884, 11.538], [7.302, 1.797, 8.169], [9.814, 8.607, 9.799], [4.41, 7.724, 5.339], [0.564, 7.515, 6.17], [6.82, 8.337, 11.229], [9.622, 7.086, 5.542], [4.414, 2.258, 5.034], [3.073, 2.37, 10.858], [9.579, 0.485, 11.215], [1.221, 1.483, 8.656], [6.127, 2.892, 8.21], [3.434, 6.524, 5.82], [8.005, 2.681, 14.607], [3.928, 3.719, 7.157], [5.436, 10.142, 5.426], [4.317, 1.161, 7.375], [8.194, 6.815, 6.294], [3.628, 3.622, 5.568], [8.135, 2.38, 6.885], [2.83, 9.684, 11.472], [0.884, 2.815, 6.152], [3.536, 6.479, 7.43], [10.131, 1.423, 8.856], [1.424, 10.497, 6.232], [8.848, 4.271, 8.398], [2.868, 0.084, 5.495], [5.616, 8.594, 5.99], [9.666, 3.29, 10.706], [0.703, 9.109, 5.913], [7.597, 3.901, 19.494], [3.741, 7.938, 9.704], [4.841, 10.258, 9.678], [10.112, 3.799, 6.064], [4.063, 2.686, 9.63], [3.949, 6.496, 8.98], [1.507, 2.741, 7.669], [6.818, 6.76, 11.461], [1.524, 0.853, 13.234], [4.112, 9.171, 10.661], [5.502, 6.017, 9.243], [2.74, 0.919, 20.291], [0.943, 0.01, 18.316], [9.762, 0.677, 22.327], [8.015, 10.061, 22.04], [4.756, 3.86, 19.379], [6.263, 9.739, 23.852], [8.013, 7.337, 21.848], [8.01, 2.088, 21.84], [2.802, 6.439, 16.485], [2.823, 6.261, 12.42], [4.114, 9.519, 18.84], [4.512, 8.592, 23.429], [9.811, 6.025, 19.816], [5.591, 9.459, 16.5], [1.011, 8.593, 23.432], [1.011, 4.815, 22.042], [1.356, 5.77, 17.932], [4.511, 10.062, 22.037], [8.011, 3.339, 23.426], [2.429, 8.091, 17.502], [8.012, 4.812, 22.04], [9.441, 4.667, 16.818], [6.313, 4.951, 18.414], [2.763, 2.046, 23.796], [2.766, 7.298, 23.805], [3.864, 7.456, 14.995], [6.262, 5.926, 22.331], [2.818, 2.487, 18.428], [8.128, 2.056, 19.689], [10.087, 8.014, 17.668], [4.51, 4.814, 22.041], [6.258, 7.298, 23.8], [6.261, 2.047, 23.794], [6.228, 6.261, 20.14], [7.901, 1.166, 17.802], [4.508, 7.339, 21.845], [6.748, 3.759, 16.905], [4.51, 2.088, 21.84], [9.758, 2.045, 23.799], [1.011, 10.063, 22.04], [2.761, 0.677, 22.325], [1.008, 7.341, 21.85], [2.94, 6.183, 20.196], [3.885, 2.315, 16.547], [8.013, 8.591, 23.431], [4.528, 7.527, 19.684], [2.76, 9.739, 23.852], [1.008, 2.09, 21.842], [4.51, 3.339, 23.426], [9.763, 9.738, 23.856], [9.759, 7.296, 23.808], [1.017, 1.803, 19.593], [9.761, 5.929, 22.334], [2.881, 4.583, 18.805], [1.01, 3.341, 23.428], [6.264, 0.676, 22.324], [2.76, 5.929, 22.333], [7.94, 7.716, 19.674], [1.181, 3.846, 19.643], [3.737, 9.91, 13.86], [5.153, 1.475, 17.844], [9.553, 10.142, 17.435], [6.112, 10.152, 18.292], [4.414, 1.91, 19.71], [6.261, 4.487, 23.854], [6.189, 8.73, 19.859], [1.084, 9.254, 15.108], [9.787, 2.749, 18.454], [7.642, 6.579, 17.903], [9.761, 4.486, 23.856], [8.511, 2.875, 16.57], [2.76, 4.487, 23.856], [8.788, 7.034, 16.16], [7.928, 9.26, 18.289], [9.757, 0.976, 20.241], [-0.202, 4.638, 18.507], [0.699, 7.606, 19.407], [6.745, 0.174, 14.022], [6.985, 7.235, 15.206], [3.279, 4.376, 16.732], [8.957, 9.176, 15.72], [2.915, 0.689, 16.365], [2.16, 7.839, 13.744], [2.641, 9.899, 17.609], [9.651, 8.649, 20.194], [-0.174, 10.485, 14.23], [6.414, 2.058, 13.588], [6.293, 1.004, 20.094], [1.4, 6.487, 15.037], [5.663, 8.808, 14.655], [2.588, 3.706, 11.604], [5.335, 8.815, 11.722], [8.107, 8.98, 11.924], [4.939, 2.402, 14.845], [9.933, 1.144, 16.036]]}, "run_times": ["melt and quench of 2 cells with the learned potential PET-MAD, 64 runs (167 atoms): 2,151 to 11,276 s each on 4 vCPUs (AMD EPYC, Intel Xeon).", "r²SCAN relaxation, 127 runs (167 atoms): 520 to 3,984 s each on 16 vCPUs (AMD EPYC, Intel Xeon).", "HSE06 single point, 4 runs (167 atoms): 663 to 1,108 s each on 16 vCPUs (AMD EPYC, Intel Xeon)."]}